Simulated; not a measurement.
{"formula": "Rb5PdAs2", "space_group": "P6_3/mmc", "property": "electric field gradients and quadrupole couplings", "method": {"name": "r²SCAN+rVV10", "program": "dft", "known_error": "In our tests on 74 crystals, none a known magnet or with a U, 83 quadrupole couplings lay typically 10% from the measured ones, but small ones can be far off, and in four salts with nearly degenerate d orbitals Fe's Mössbauer splittings were mostly 1.6 to 3 times too large."}, "notes": ["The gradients are for atoms at rest. Vzz is the tensor's principal value of largest size. A coupling is the size of eQVzz/h, for the isotope's tabulated quadrupole moment Q (Stone, IAEA, INDC(NDS)-0833, 2021). A site's number counts its element's sites in the structure's order.", "The gradients are those of the magnetic state, whose order, uneven filling of the orbitals or slight distortion can give a site a gradient or an asymmetry that the structure's symmetry forbids. Where it makes a site's atoms differ, the largest is given. An NQR line leaves out the hyperfine field of that order, which would split it.", "The remaining notes are on the crystal's structure and ground state.", "r²SCAN+rVV10 can give a metal moments that are too large, or that the real one lacks, and can choose the wrong order."], "caution": "The crystal's structure or ground state is in some doubt; see the notes after the results.", "values": {"sites": {"Rb1": {"Vzz_1e21_V_per_m2": 5.02, "asymmetry": 0.0, "isotope": "87Rb", "quadrupole_coupling_size_MHz": 16.2, "highest_NQR_line_MHz": 8.1}, "Rb2": {"Vzz_1e21_V_per_m2": 7.97, "asymmetry": 0.0, "isotope": "87Rb", "quadrupole_coupling_size_MHz": 25.7, "highest_NQR_line_MHz": 12.9}, "Rb3": {"Vzz_1e21_V_per_m2": -1.64, "asymmetry": 0.0, "isotope": "87Rb", "quadrupole_coupling_size_MHz": 5.3, "highest_NQR_line_MHz": 2.65}, "Pd": {"Vzz_1e21_V_per_m2": null}, "As": {"Vzz_1e21_V_per_m2": -7.21, "asymmetry": 0.0, "Vzz_axis": "along c (towards a neighbouring Pd)", "isotope": "75As", "quadrupole_coupling_size_MHz": 54.2, "highest_NQR_line_MHz": 27.1}}}, "structure": {"cell": {"a": 5.881, "c": 19.706}, "sites": [["Rb", "2c", "1/3", "2/3", 0.25], ["Rb", "4e", 0, 0, 0.1544], ["Rb", "4f", "1/3", "2/3", 0.0502], ["Pd", "2d", "1/3", "2/3", 0.75], ["As", "4f", "1/3", "2/3", 0.6268]], "relaxed_in": "r²SCAN+rVV10", "starting_structure": "a calculated one, made by putting other elements into a structure from the Materials Project or the Crystallography Open Database and relaxing it with the learned potential PET-OMat"}, "ground_state": {"method": "r²SCAN+rVV10", "program": "dft", "energy_above_hull_meV_per_atom": 6, "magnetic_order": "antiferromagnetic", "kind_of_order_is_decided_in_this_method": false}, "notes_on_the_results": {"notes": ["In 10²¹ V/m², Vzz comes out as −14.7 (asymmetry 0.00) at Pd. That isn't given as a value, since it's what is left of large parts that cancel, on which our codes have disagreed.", "By Löwdin's projections, As's p orbital along the axis of Vzz holds 1.52 electrons, and the two across it 1.48 each on average. These counts move charge from anions to cations, so they compare only between sites with like neighbours, and to about 0.03 electron. In our tests an imbalance of under 0.2 electron followed the gradient poorly.", "At Rb1, Rb2 and Rb3, a coarser mesh of k-points may change the gradient by up to a quarter, or by 0.04 × 10²¹ V/m² where it is small.", "The remaining notes are on the crystal's structure and ground state.", "The magnetic order is undecided, since the lowest states are too close to rank with confidence."]}, "run_times": {"this_property": ["r²SCAN+rVV10 single point with electric field gradients, 2 runs (16 atoms, spin-polarised): 98 s (243 k-points) and 2.7 min (484 k-points) on 16 vCPUs (Intel Xeon).", "r²SCAN+rVV10 single point (16 atoms, 243 k-points, spin-polarised): 2.0 min on 16 vCPUs (Intel Xeon).", "Together these used 1.7 vCPU-hours."]}}